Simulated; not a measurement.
{"formula": "Ti2Pt2AlSb", "space_group": "I-42d", "property": "dielectric response", "method": {"name": "r²SCAN perturbation theory, at 0 K", "program": "dft"}, "notes": ["In our tests on crystals that have gaps under 1.5 eV and no Pb or Bi, the electronic permittivity was up to 40% off.", "The indices and the reflectance, at normal incidence, hold well below the gap and above the vibrations, and the polarisability is by Clausius and Mossotti's relation. A single permittivity is a mean over directions, and the single index and the reflectance follow from the mean electronic permittivity. The principal indices are listed lowest first, and the birefringence is their spread.", "Tensors have x along a and y in the plane of a and b, and a Born tensor is that of the atom at its site's listed position, with a row for each direction of the field.", "The listed frequencies are harmonic, at Γ and transverse, with each degenerate set given once. Stability away from Γ wasn't calculated.", "The static permittivity is for a cell that keeps its shape, so it leaves out any part from a piezoelectric strain.", "The values leave out spin–orbit coupling.", "The remaining notes are on the crystal's structure and ground state.", "In an intermetallic compound, boride, carbide or silicide of a transition metal, the gap in r²SCAN can be too wide as well as too narrow.", "With spin–orbit coupling a gap in r²SCAN is usually too narrow, so it needn't be nearer the real one than the gap without."], "caution": "Some of these results are doubtful; see the notes after them.", "values": {"static_permittivity": 23.8, "electronic_permittivity": 18.3, "ionic_permittivity": 5.58, "refractive_index": 4.27, "principal_refractive_indices": [4.27, 4.27, 4.281], "birefringence": 0.011, "reflectance_below_the_gap": 0.385, "electronic_polarisability_Å3_per_formula_unit": 23.0, "static_permittivity_tensor": [[23.8, 0, 0], [0, 23.8, 0], [0, 0, 23.9]], "electronic_permittivity_tensor": [[18.2, 0, 0], [0, 18.2, 0], [0, 0, 18.3]], "born_charges_e": [{"site": "Ti", "mean": 2.79, "tensor": [[3.1, 0.41, 0], [0.54, 2.51, 0], [0, 0, 2.76]]}, {"site": "Pt", "mean": -4.26, "tensor": [[-4.28, 0, 0], [0, -4.27, -0.18], [0, -0.41, -4.23]]}, {"site": "Al", "mean": 1.65, "tensor": [[1.71, 0.14, 0], [-0.14, 1.71, 0], [0, 0, 1.54]]}, {"site": "Sb", "mean": 1.29, "tensor": [[1.23, -0.2, 0], [0.2, 1.23, 0], [0, 0, 1.4]]}], "infrared_active_frequencies_cm-1": [97, 107, 117, 149, 167, 181, 203, 214, 226, 253, 275, 307, 308, 335], "permittivity_that_each_adds": [0.05, 0.06, 0.18, 0.01, 0.09, 0.08, 0.19, 2.55, 1.59, 0.4, 0.14, 0.02, 0.07, 0.16], "other_optical_frequencies_cm-1": [112, 127, 128, 145, 162, 226, 258, 259, 341], "highest_polar_longitudinal_frequency_cm-1": 338}, "structure": {"cell": {"a": 6.091, "c": 12.174}, "sites": [["Ti", "8c", 0, 0, 0.2446], ["Pt", "8d", 0.2363, 0.25, 0.125], ["Al", "4a", 0, 0, 0], ["Sb", "4b", 0, 0, 0.5]], "relaxed_in": "r²SCAN", "starting_structure": "a calculated one from the Open Quantum Materials Database"}, "ground_state": {"method": "r²SCAN", "program": "dft", "energy_above_hull_meV_per_atom": 0, "magnetic_order": "none"}, "notes_on_the_results": {"notes": ["The k-mesh may be coarse for the vibrations. It wasn't refined further, since a small error in their forces would change the static permittivity by under 4%.", "The least direct gap is only 0.95 eV in r²SCAN, whose gaps are usually too narrow, so the electronic permittivity and the figures that grow with it may be too large. In our tests r²SCAN's ε∞ was 7% above measurement in GaAs, but 29% in Cu₂O, whose band edge has d states.", "Of the 5.58 that the ions add to the mean permittivity, 2.55 comes from the vibration at 214 cm⁻¹ (kinetic energy 53% Ti, 25% Pt and 12% Al) and 1.59 from that at 226 cm⁻¹ (70% Ti and 22% Pt). The lowest vibration that adds 0.1 or more is at 117 cm⁻¹ (79% Pt and 20% Sb), and adds 0.18. The polar vibrations' mean frequency, weighted by what each adds and taken over inverse squares, is 209 cm⁻¹.", "The lowest optical vibration's kinetic energy is 72% Pt and 26% Sb, and the highest one's 69% Al and 29% Ti."], "on_the_method": {"known_error": "In our tests against measurements, in r²SCAN, electronic permittivities over 5, in transition metals' compounds, were typically 16% too high (12 crystals), and static ones from 20 to 40 were 16% off (20, mostly measured at room temperature)."}}, "run_times": {"this_property": ["r²SCAN DFPT Γ-point phonons, permittivity and Born charges with their ground state (12 atoms, 5×5×5 k-mesh, further k-points of its own for the field's response): 71 s on 16 vCPUs (Intel Xeon)."]}}